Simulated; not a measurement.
{"formula": "Ac3Ta2N5S2", "space_group": "I4/mmm", "property": "Bader charges", "method": {"name": "r²SCAN, with Bader's analysis of the density", "program": "our DFT code", "known_error": "In our tests on over 100 crystals, our DFT code's and VASP's mean charges of an element differed by 0.01 e in the median, and by about 0.3 e at most, in perchlorates, where our DFT code's match a calculation with all the electrons."}, "notes": ["Sites are numbered by element in the order of the structure's list, and are given only where an element's atoms differ by 0.05 e or more.", "A Bader charge is not an oxidation state: in a salt it's usually smaller, and in an alloy it also counts how the atoms share the space.", "Our own script averages the atoms' charges, and gives any maximum of the density on a bond between two like atoms of a non-metal or metalloid to those atoms.", "The values leave out spin–orbit coupling."], "values": {"mean_charges_e": {"Ac": 2.09, "Ta": 2.57, "N": -1.73, "S": -1.37}, "charges_of_unlike_sites_e": {"N1": -1.69, "N2": -1.75}, "mean_basin_volumes_Å3": {"Ac": 21.4, "Ta": 10.1, "N": 13.6, "S": 26.9}}, "structure": {"cell": {"a": 4.163, "c": 23.777}, "sites": [["Ac", "2a", 0, 0, 0], ["Ac", "4e", 0, 0, 0.1662], ["Ta", "4e", 0, 0, 0.4176], ["N", "2b", 0, 0, 0.5], ["N", "8g", 0, 0.5, 0.0901], ["S", "4e", 0, 0, 0.2998]], "relaxed_in": "r²SCAN", "starting_structure": "a calculated one from the Alexandria database"}, "ground_state": {"method": "r²SCAN", "program": "our DFT code", "energy_above_hull_meV_per_atom": 0, "magnetic_order": "none"}, "notes_on_the_results": {"notes": ["The remaining notes are on the crystal's structure and ground state.", "At its size, the gap in r²SCAN is typically 20 to 40% too narrow, by our tests, and can be under half the real one."]}, "run_times": {"this_property": ["Our DFT code, r²SCAN single point with Bader charges (12 atoms, 243 k-points): 37 s on 4 vCPUs (Intel Xeon)."]}}